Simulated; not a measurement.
{"series": "The ions of GeMe₄₋ₙ(NMe2)ₙ, in the gas", "what_changes": "the number of Me ligands that NMe2 replaces, n", "about": "These values are gathered from the members' own records, and the series may have further members that aren't given here. A pair of members is compared in the methods that have both. The methods disagree on it if two put it in opposite orders, each by more than any stated margin, and it's otherwise too close to tell if one is within that margin. Signs are counted likewise. A percentage is null where the mean size is within the margin. Agreement between methods doesn't show that they're right.", "quantities": [{"quantity": "the vertical ionisation energy, in eV", "methods_and_checks": ["Single points in PySCF, in a triple-zeta basis with diffuse functions (quadruple zeta for CCSD(T)), on ωB97X-D3(BJ) structures, with a shared spin–orbit shift and, unless the value is vertical, zero-point energy. A member may never have been made. The check that follows covers only the members that are marked as within it. On 58 measured vertical ionisation energies of main-group molecules (all closed-shell, and mostly halides, hydrides and organics), ωB97M-V is off by a mean of 0.14 eV (1.3%), which passes the limit of 3% that was set beforehand, as do its trends."], "members": [{"member": "GeMe4", "ωB97M-V": 10.07, "PBE0-D3(BJ)": 9.83, "r²SCAN-D4": 9.64, "B2GP-PLYP-D3(BJ)": 10.06, "CCSD(T)": 10.24}, {"member": "GeMe3(NMe2)", "ωB97M-V": 7.85, "PBE0-D3(BJ)": 7.66, "r²SCAN-D4": 7.55, "B2GP-PLYP-D3(BJ)": 7.84, "CCSD(T)": 7.93}, {"member": "Ge(NMe2)4", "ωB97M-V": 7.67, "PBE0-D3(BJ)": 7.26, "r²SCAN-D4": 6.79, "B2GP-PLYP-D3(BJ)": 7.46}], "agreement": {"margin": 0.05, "all methods": {"on_each_member's_sign": {"agree": 3, "disagree": 0}, "on_each_pair's_order": {"agree": 3, "disagree": 0}}, "PBE0-D3(BJ) against ωB97M-V": {"on_each_member's_sign": {"agree": 3, "disagree": 0}, "on_each_pair's_order": {"agree": 3, "disagree": 0}, "mean_difference": -0.28, "mean_absolute_difference_as_percent_of_the_mean_size": 3.3, "mean_absolute_difference_in_changes_between_members_as_percent_of_their_mean_size": 9.2}, "r²SCAN-D4 against ωB97M-V": {"on_each_member's_sign": {"agree": 3, "disagree": 0}, "on_each_pair's_order": {"agree": 3, "disagree": 0}, "mean_difference": -0.537, "mean_absolute_difference_as_percent_of_the_mean_size": 6.3, "mean_absolute_difference_in_changes_between_members_as_percent_of_their_mean_size": 24.2}, "B2GP-PLYP-D3(BJ) against ωB97M-V": {"on_each_member's_sign": {"agree": 3, "disagree": 0}, "on_each_pair's_order": {"agree": 3, "disagree": 0}, "mean_difference": -0.0767, "mean_absolute_difference_as_percent_of_the_mean_size": 0.9, "mean_absolute_difference_in_changes_between_members_as_percent_of_their_mean_size": 8.3}, "CCSD(T) against ωB97M-V": {"on_each_member's_sign": {"agree": 2, "disagree": 0}, "on_each_pair's_order": {"agree": 1, "disagree": 0}, "mean_difference": 0.125, "mean_absolute_difference_as_percent_of_the_mean_size": 1.4, "mean_absolute_difference_in_changes_between_members_as_percent_of_their_mean_size": 4.1}}}, {"quantity": "the adiabatic ionisation energy, in eV", "methods_and_checks": ["Single points in PySCF, in a triple-zeta basis with diffuse functions (quadruple zeta for CCSD(T)), on ωB97X-D3(BJ) structures, with a shared spin–orbit shift and, unless the value is vertical, zero-point energy. A member may never have been made. Each ion has the lowest form that any start reached. Other isomers weren't searched for, and may lie lower. The check that follows covers only the members that are marked as within it. On 34 measured adiabatic ionisation energies of main-group molecules (mostly small hydrides, halides and alkyls, and none of Ga, In, Sn or Zn), ωB97M-V is off by a mean of 0.16 eV (1.6%), which passes the limit of 3% that was set beforehand, as do its trends."], "members": [{"member": "GeMe4", "ωB97M-V": 8.99, "PBE0-D3(BJ)": 8.87, "r²SCAN-D4": 8.77, "B2GP-PLYP-D3(BJ)": 8.97, "CCSD(T)": 9.11}, {"member": "GeMe3(NMe2)", "ωB97M-V": 7.22, "PBE0-D3(BJ)": 7.05, "r²SCAN-D4": 6.97, "B2GP-PLYP-D3(BJ)": 7.21, "CCSD(T)": 7.34}, {"member": "Ge(NMe2)4", "ωB97M-V": 7.22, "PBE0-D3(BJ)": 6.93, "r²SCAN-D4": 6.73, "B2GP-PLYP-D3(BJ)": 7.17}], "agreement": {"margin": 0.05, "all methods": {"on_each_member's_sign": {"agree": 3, "disagree": 0}, "on_each_pair's_order": {"agree": 2, "disagree": 0, "too_close_to_tell": 1}}, "PBE0-D3(BJ) against ωB97M-V": {"on_each_member's_sign": {"agree": 3, "disagree": 0}, "on_each_pair's_order": {"agree": 2, "disagree": 0, "too_close_to_tell": 1}, "mean_difference": -0.193, "mean_absolute_difference_as_percent_of_the_mean_size": 2.5, "mean_absolute_difference_in_changes_between_members_as_percent_of_their_mean_size": 9.6}, "r²SCAN-D4 against ωB97M-V": {"on_each_member's_sign": {"agree": 3, "disagree": 0}, "on_each_pair's_order": {"agree": 2, "disagree": 0, "too_close_to_tell": 1}, "mean_difference": -0.32, "mean_absolute_difference_as_percent_of_the_mean_size": 4.1, "mean_absolute_difference_in_changes_between_members_as_percent_of_their_mean_size": 15.3}, "B2GP-PLYP-D3(BJ) against ωB97M-V": {"on_each_member's_sign": {"agree": 3, "disagree": 0}, "on_each_pair's_order": {"agree": 2, "disagree": 0, "too_close_to_tell": 1}, "mean_difference": -0.0267, "mean_absolute_difference_as_percent_of_the_mean_size": 0.3, "mean_absolute_difference_in_changes_between_members_as_percent_of_their_mean_size": 2.3}, "CCSD(T) against ωB97M-V": {"on_each_member's_sign": {"agree": 2, "disagree": 0}, "on_each_pair's_order": {"agree": 1, "disagree": 0}, "mean_difference": 0.12, "mean_absolute_difference_as_percent_of_the_mean_size": 1.5, "mean_absolute_difference_in_changes_between_members_as_percent_of_their_mean_size": 0.0}}}, {"quantity": "the peak of the total cross section for ionisation by electrons, in Å²", "methods_and_checks": ["The binary-encounter-Bethe (BEB) model, on PySCF's Hartree–Fock orbitals with its threshold moved to DFT's ionisation energy, or on G₀W₀'s levels from ωB97X-D3(BJ). Both have core potentials beyond Ne. On 13 measured peak cross sections of main-group molecules (etchants, CO2 and halides of Si, Ga, Ge and Sn), BEB on Hartree–Fock's levels is off by a mean of 1.54 Å² (20.6%), and it misses the limits that were set beforehand (20% in values, 50% in their differences, and 85% of those with the right sign). On those 13, BEB on G₀W₀'s levels is off by 22.7%, and misses the limits too. On 7 more (alcohols, oxides of nitrogen and C2H2), which are too few to judge, the two are off by 12.5% and 20.6%, or 16.1% and 19.5% with a rough value for SiMe4."], "members": [{"member": "GeMe4", "BEB on Hartree–Fock's levels": 15.8, "BEB on G₀W₀'s levels": 16.8}, {"member": "GeMe3(NMe2)", "BEB on Hartree–Fock's levels": 20.0, "BEB on G₀W₀'s levels": 22.2}, {"member": "Ge(NMe2)4", "BEB on Hartree–Fock's levels": 34.1, "BEB on G₀W₀'s levels": 38.5}], "agreement": {"BEB on G₀W₀'s levels against BEB on Hartree–Fock's levels": {"on_each_member's_sign": {"agree": 3, "disagree": 0}, "on_each_pair's_order": {"agree": 3, "disagree": 0}, "mean_difference": 2.53, "mean_absolute_difference_as_percent_of_the_mean_size": 10.9, "mean_absolute_difference_in_changes_between_members_as_percent_of_their_mean_size": 18.6}}}, {"quantity": "the mean static electronic polarisability, in Å³", "methods_and_checks": ["ωB97M-V without its VV10 term, in PySCF, with all electrons in x2c-TZVPPall and diffuse functions. The polarisability is the electronic part alone, from the dipole in small static fields. The check that follows covers only the members that are marked as within it. On 16 measured polarisabilities (of hydrides, halides, three metallocenes and OsO4), ωB97M-V is off by a mean of 0.31 Å³ (3.6%), which passes the limit of 6% that was set beforehand, as do its trends."], "members": [{"member": "GeMe4", "ωB97M-V": 12.4}, {"member": "GeMe3(NMe2)", "ωB97M-V": 15.4}, {"member": "Ge(NMe2)4", "ωB97M-V": 24.1}]}]}